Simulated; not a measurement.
{"formula": "GdYCu2O2Te2", "space_group": "P4mm", "property": "refractive index and optical absorption", "method": {"name": "r²SCAN by independent particles, moved to HSE06's gap, without excitons, local fields, phonons or spin–orbit coupling", "program": "dft", "known_error": "We have no test on magnets, and in our tests on 54 other crystals with direct gaps over 1.2 eV, it missed the refractive index measured below the gap by 3% on average."}, "notes": ["In a magnet one shift for all transitions is crude, and those within an ion's own shell, which colour many such crystals, are missing. If p, d or f levels of Te form a band edge, spin–orbit coupling mixes them, which can brighten a weak or forbidden transition, though not one that parity forbids, and can shrink the spread between polarisations. r²SCAN misplaces the f levels of Gd, so the transitions from or to them are unreliable.", "The onsets share the error of HSE06's gap. In our tests on 80 compounds of Cu or Ag, HSE06 missed the measured gap by 0.35 eV on average, and was usually too narrow.", "The remaining notes are on the crystal's structure and ground state.", "The gap in r²SCAN is typically 20 to 30% too narrow, by our tests.", "With spin–orbit coupling a gap in r²SCAN is usually too narrow, so it needn't be nearer the real one than the gap without.", "r²SCAN can choose the wrong magnetic order, or give one to a crystal that really has none."], "caution": "Some of these results are doubtful; see the notes after them.", "structure": {"cell": {"a": 4.002, "c": 9.385}, "sites": [["Gd", "1a", 0, 0, 0], ["Y", "1b", 0.5, 0.5, 0.2319], ["Cu", "2c", 0.5, 0, 0.6176], ["O", "2c", 0.5, 0, 0.1196], ["Te", "1a", 0, 0, 0.4328], ["Te", "1b", 0.5, 0.5, 0.802]], "relaxed_in": "r²SCAN", "starting_structure": "a calculated one from the Open Quantum Materials Database"}, "values": {"refractive_index_at_long_wavelengths": 2.8, "electronic_permittivity": 7.84, "refractive_index_at_589_nm": 3.09, "refractive_index_at_589_nm_by_polarisation": {"across c": 3.12, "along c": 3.04}, "birefringence_at_long_wavelengths": 0.032, "birefringence_at_589_nm": 0.077, "abbe_number": null, "onset_of_direct_absorption_at_1_per_μm_eV": 2.36, "onset_above_band_gap_eV": 0.22, "onset_of_direct_absorption_at_10_per_μm_eV": 3.22, "direct_absorption_at_589_nm_per_μm": 0, "efficiency_of_an_ideal_solar_cell_0.5_μm_thick_by_direct_absorption_percent": 14.5}, "ground_state": {"method": "r²SCAN", "program": "dft", "energy_above_hull_meV_per_atom": 39, "magnetic_order": "antiferromagnetic"}, "notes_on_the_results": {"notes": ["Every transition is moved up by 0.56 eV, which makes the least direct gap 2.15 eV, as in HSE06. That is also its band gap, to within 0.02 eV.", "The transition across r²SCAN's least direct gap is forbidden or nearly so: its Kane energy 2|p|²/m is under 0.01 eV. The first transition at that point whose mean Kane energy is 1 eV or more lies 1.02 eV higher.", "Some polarisation reaches 1 per μm at 2.34 eV, and at 2.47 eV all of them do, a spread of 0.13 eV. By axis, it is first reached at 2.34 eV across c and 2.47 eV along c.", "Up to 9 eV, the mean ε₂, smoothed by 0.1 eV, has peaks of 8.4 at 3.6 eV, 15 at 4.5 eV and 10 at 6.9 eV.", "The mean index rises by 0.2246 from 656 to 486 nm, for an Abbe number of 9.3, which doesn't count, since the crystal absorbs at or near those wavelengths.", "Sunlight (AM1.5G) offers 11.6 mA/cm² above the band gap of 2.14 eV, of which a film 500 nm thick on a mirror, with no reflection at its front, absorbs 8.6. With only the radiative loss of a perfect absorber with that gap, a film's efficiency would be 14.5%.", "Spin–orbit coupling, which is left out, narrows the band gap by an estimated 0.22 eV, and may move the onsets by as much. The absorption at 589 nm could then be much stronger."]}, "run_times": {"this_property": ["HSE06 single point with band energies (16 atoms, 32 k-points, bands at 2 k-points, spin-polarised): 1.9 min on 16 vCPUs (Intel Xeon).", "r²SCAN single point with independent-particle optics (16 atoms, 128 k-points, 204 bands, k·p interpolation between the k-points, spin-polarised): 9.3 min on 4 vCPUs (Intel Xeon).", "r²SCAN single point with independent-particle optics (16 atoms, 128 k-points, 1 k-point for the optics, 60 empty bands, spin-polarised): 5.8 min on 4 vCPUs (Intel Xeon).", "Together these used 90 vCPU-minutes."]}}